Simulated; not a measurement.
{"formula": "BaMnBr4", "space_group": "I4_1/amd", "property": "magnetic ordering temperature, exchange couplings and magnons", "method": {"name": "r²SCAN+U+rVV10 (U = 1.7 eV on Mn) fit to collinear orders' energies, with a classical Monte Carlo", "program": "The DFT code and UppASD 6.0.2", "known_error": "On oxides and fluorides with a U it was mostly too low, and came within a quarter of the measured ordering temperature for 7 of 9 in our first test but only 1 of 11 in a second, where it gave 0.1 to 2 times the measured one, and it was far too high for a ferromagnetic iodide."}, "notes": ["The couplings are from the energies of collinear orders, with the relaxed crystal held. 11 runs were made, in cells of up to 24 atoms. The k-meshes have 16 to 27 points.", "The Curie–Weiss temperature is much rougher than an ordering temperature, and can have the wrong sign where couplings compete.", "A coupling's neighbours are the number of such pairs that an atom of its first site has, on average.", "With the same couplings, quantum spins S would have mean-field and Curie–Weiss temperatures (S + 1)/S times as large as these classical ones.", "With a U the couplings and magnons may still be too strong. Classical spins order too low, which can hide that in the temperature.", "The remaining notes are on the crystal's structure and ground state.", "In our tests on five chlorides and bromides, the gap in r²SCAN with a U was up to 1.5 eV too narrow.", "r²SCAN+U+rVV10 can choose the wrong magnetic order, or give one to a crystal that really has none."], "caution": "Some of these results are doubtful; see the notes after them.", "structure": {"origin_choice": 2, "cell": {"a": 10.17, "c": 8.871}, "sites": [["Ba", "4a", 0, 0.75, 0.125], ["Mn", "4b", 0, 0.25, 0.375], ["Br", "16h", 0, 0.0642, 0.1905]], "relaxed_in": "r²SCAN+U+rVV10 (U = 1.7 eV on Mn)", "starting_structure": "a calculated one from the Alexandria database"}, "values": {"neel_temperature_K": 2.9, "mean_field_temperature_K": 3.8, "curie_weiss_temperature_K": -3.8, "model_keeps_the_order": true, "magnon_bandwidth_meV": 0.4, "mean_spins_with_what_they_induce_μB": {"Mn": 5.0}, "chief_couplings": [{"pair": "Mn–Mn", "distance_Å": 5.55, "neighbours": 4, "spins": "opposed", "J_meV": -0.06}, {"pair": "Mn–Mn", "distance_Å": 8.37, "neighbours": 4, "spins": "opposed", "J_meV": -0.19}]}, "ground_state": {"method": "r²SCAN+U+rVV10", "program": "dft", "energy_above_hull_meV_per_atom": 90, "magnetic_order": "antiferromagnetic"}, "notes_on_the_results": {"notes": ["They are fitted to E = −Σ J e·e over pairs of unit vectors, so a positive J favours parallel spins. There are 4 couplings, out to 8.9 Å, which take in those of longer bonds. Of the couplings, 2 are too small to tell from none, and taken as none. The fit misses the energies by 0.05 meV per spin, where those energies span 1.0 meV per spin. So large a misfit could hide weak couplings that matter, so the results are rough.", "All of one atom's couplings add up to: Mn +0.99 meV. In such a sum each counts as positive where it favours this order. In the model, parallel spins lie 0.99 meV per spin above this order, with the structure held.", "In the model this order is stable against every small turn, so no spiral, canting or other order lies lower.", "The order's stiffness depends on distant couplings, which stand in for all longer ones, so the Monte Carlo's figure is rough.", "The magnons are from linear spin-wave theory without anisotropy, and long waves travel at 0.36 km/s in the fastest direction and 0.22 in the slowest. But the long waves depend too much on distant couplings for that to be given as a value."]}, "run_times": {"this_property": ["r²SCAN+U+rVV10 single point, 2 runs (12 atoms, 3×3×3 k-mesh, spin-polarised): 13 to 18 s each on 4 vCPUs (Intel Xeon).", "r²SCAN+U+rVV10 single point, 9 runs (24 atoms, spin-polarised): from 11 s (3×3×3 k-mesh) to 28 s (16 k-points) on 16 vCPUs (Intel Xeon), summing to 2.8 min.", "UppASD, classical Heisenberg Monte Carlo temperature scan with the model's ground state and spin waves (2 spins and 8 couplings per cell, supercells of some thousands of spins): 20 s on 16 vCPUs (AMD EPYC).", "Together these used 51 vCPU-minutes."]}}